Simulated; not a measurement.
{"formula": "La4N2S3", "space_group": "C2/c", "property": "Bader charges", "method": {"name": "r²SCAN, with Bader's analysis of the density", "program": "our DFT code", "known_error": "In our tests on over 100 crystals, our DFT code's and VASP's mean charges of an element differed by 0.01 e in the median, and by about 0.3 e at most, in perchlorates, where our DFT code's match a calculation with all the electrons."}, "notes": ["A Bader charge is not an oxidation state: in a salt it's usually smaller, and in an alloy it also counts how the atoms share the space.", "Our own script averages the atoms' charges, and gives any maximum of the density on a bond between two like atoms of a non-metal or metalloid to those atoms.", "The remaining notes are on the crystal's structure and ground state.", "The gap in r²SCAN is typically 20 to 30% too narrow, by our tests."], "structure": {"cell": {"a": 12.999, "b": 10.131, "c": 6.498, "beta": 90.67}, "sites": [["La", "8f", 0.1226, 0.1774, 0.4675], ["La", "8f", 0.1608, 0.4183, 0.9333], ["N", "8f", 0.2038, 0.3739, 0.5874], ["S", "4e", 0, 0.4021, 0.25], ["S", "8f", 0.1177, 0.1303, 0.972]], "relaxed_in": "r²SCAN", "starting_structure": "a calculated one from the Alexandria database"}, "values": {"mean_charges_e": {"La": 1.88, "N": -1.69, "S": -1.37}, "mean_basin_volumes_Å3": {"La": 21.6, "N": 17.1, "S": 31.1}}, "ground_state": {"method": "r²SCAN", "program": "our DFT code", "energy_above_hull_meV_per_atom": 0, "magnetic_order": "none"}, "run_times": {"this_property": ["Our DFT code, r²SCAN single point with Bader charges (18 atoms, 90 k-points): 11 s on 16 vCPUs (AMD EPYC)."]}}